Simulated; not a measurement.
{"formula": "Ca2AlVO6", "space_group": "P2_1/c", "property": "orbital make-up of the electronic states", "method": {"name": "r²SCAN, with Löwdin's projections of the states", "program": "our DFT code", "known_error": "In our tests on 61 crystals, our DFT code and VASP agreed within 0.05 eV on a centre and 1 point on a share nine times in ten, but another choice of orbitals often changes a share by 10 to 60% of itself, and typically moves a centre by 0.1 eV, or by 0.3 for an early metal's d and 0.7 for a metal's p."}, "notes": ["Our DFT code projects the states on free atoms' orbitals, made orthogonal by Löwdin's method, and our own script averages over energy, so counts and shares are approximate.", "A shell's centre is the mean energy of the middle 80% of its filled states, over all its element's atoms, and its marks are the means around their 10% and 90% points. Its count includes its share of the bonds, so a formally empty shell has one too.", "What a shell has below the lowest energy that is counted, as in the 2s bands of N, O and F, is left out, so its count can be short.", "Energies are from the valence-band top, and states are counted down to −12 eV. A shell may have gaps between its marks, so its centre is a mean and needn't be a level. Weight in a distant band can pull a mark far out, and the centre too.", "The shares of the highest filled and the lowest empty state are means over any states that are degenerate with them. Those within 0.3 eV can differ, since a flatter band nearby can outweigh that state.", "The rest of the states lies in shells that aren't named, such as most elements' outer s, or in no orbital, as between the atoms. Most metals' empty p shells aren't projected on, so their neighbours' counts and shares take in part of that weight.", "The empty d shell of Ca is projected on for the shares, and not for the counts.", "The d shell of Ca is wide enough to take in part of the neighbours' states, so its weight in the filled states can be too high.", "The remaining notes are on the crystal's structure and ground state.", "The gap in r²SCAN is typically 20 to 30% too narrow, by our tests."], "values": {"filled_shells": {"Al 3p": {"electrons_per_atom": 0.6, "centre_eV": -4.07, "lower_mark_eV": -4.9, "upper_mark_eV": -1.7}, "V 3d": {"electrons_per_atom": 2.9, "centre_eV": -3.81, "lower_mark_eV": -5.2, "upper_mark_eV": -1.9}, "O 2p": {"electrons_per_atom": 5.1, "centre_eV": -2.32, "lower_mark_eV": -4.7, "upper_mark_eV": -0.4}}, "shares_within_0.3_eV_of_the_valence_band_top_percent": {"O 2p": 95, "Ca 3d": 3, "V 3d": 1, "the rest": 1}, "shares_within_0.3_eV_of_the_conduction_band_bottom_percent": {"V 3d": 75, "O 2p": 19, "Ca 3d": 2, "the rest": 3}, "shares_of_the_highest_filled_state_percent": {"O 2p": 95, "Ca 3d": 3, "V 3d": 1, "the rest": 1}, "shares_of_the_lowest_empty_state_percent": {"V 3d": 80, "O 2p": 14, "Ca 3d": 3, "the rest": 3}}, "structure": {"cell": {"a": 5.248, "b": 5.266, "c": 9.087, "beta": 125.24}, "sites": [["Ca", "4e", 0.2545, 0.0274, 0.7496], ["Al", "2a", 0, 0, 0], ["V", "2d", 0.5, 0, 0.5], ["O", "4e", 0.1936, 0.0086, 0.2516], ["O", "4e", 0.2515, 0.7184, 0.03], ["O", "4e", 0.3123, 0.2211, 0.0303]], "relaxed_in": "r²SCAN", "starting_structure": "a calculated one from the Alexandria database"}, "ground_state": {"method": "r²SCAN", "program": "our DFT code", "energy_above_hull_meV_per_atom": 46, "magnetic_order": "none"}, "run_times": {"this_property": ["Our DFT code, r²SCAN single point with density of states, 2 runs (20 atoms, 100 k-points, 968-point k-mesh for the density of states): 21 to 34 s each on 16 vCPUs (AMD EPYC).", "Of these, the runs added for the analysis of the shells (methods run: r²SCAN) used 5.6 vCPU-minutes.", "Of these, the runs added for the analysis of the band edges (methods run: r²SCAN) used 9.1 vCPU-minutes.", "A calculation may also rest on runs that weren't added for it."]}}